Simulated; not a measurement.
{"formula": "ZnGa2SeS3", "space_group": "P1", "property": "electronic permittivity and Born charges", "method": {"name": "HSE06 perturbation theory, with the ions held, on the structure from r²SCAN", "program": "dft", "known_error": "In our tests of HSE06 on 19 crystals without moments, the electronic permittivity was typically 2% from the measured one, and at worst 35% too low."}, "notes": ["The indices and the reflectance, at normal incidence, hold well below the gap and above the vibrations, and the polarisability is by Clausius and Mossotti's relation. A single permittivity is a mean over directions, and the single index and the reflectance follow from the mean electronic permittivity. The principal indices are listed lowest first, and the birefringence is their spread.", "Tensors have x along a and y in the plane of a and b, and a Born tensor is that of the atom at its site's listed position, with a row for each direction of the field. An element's sites are numbered in the structure's order.", "The structure's stability wasn't tested in HSE06.", "The remaining notes are on the crystal's structure and ground state.", "The gap in r²SCAN is typically 20 to 30% too narrow, by our tests."], "structure": {"cell": {"a": 5.367, "b": 5.395, "c": 6.439, "alpha": 113.85, "beta": 113.92, "gamma": 90.7}, "sites": [["Zn", "1a", 0, 0, 0], ["Ga", "1a", 0.5099, 0.4934, 0.0032], ["Ga", "1a", 0.7643, 0.2554, 0.5097], ["Se", "1a", 0.3805, 0.8648, 0.2775], ["S", "1a", 0.1361, 0.1239, 0.7465], ["S", "1a", 0.6237, 0.6164, 0.7463], ["S", "1a", 0.8846, 0.3821, 0.2589]], "relaxed_in": "r²SCAN", "starting_structure": "a calculated one from the Open Quantum Materials Database"}, "values": {"electronic_permittivity": 5.54, "refractive_index": 2.35, "principal_refractive_indices": [2.342, 2.349, 2.373], "birefringence": 0.031, "reflectance_below_the_gap": 0.163, "electronic_polarisability_Å3_per_formula_unit": 21.9, "electronic_permittivity_tensor": [[5.51, -0.02, -0.02], [-0.02, 5.51, 0.03], [-0.02, 0.03, 5.62]], "born_charges_e": [{"site": "Zn", "mean": 2.05, "tensor": [[2.16, -0.32, 0.03], [0.28, 2.22, -0.01], [0.04, -0.03, 1.77]]}, {"site": "Ga1", "mean": 2.67, "tensor": [[2.76, 0.48, -0.01], [-0.54, 2.7, 0.04], [-0.04, 0.06, 2.56]]}, {"site": "Ga2", "mean": 2.66, "tensor": [[2.4, -0.19, 0], [0.2, 2.42, -0.01], [0.04, 0.06, 3.17]]}, {"site": "Se", "mean": -1.57, "tensor": [[-1.45, 0.38, -0.36], [0.38, -1.68, -0.48], [-0.33, -0.42, -1.58]]}, {"site": "S1", "mean": -1.94, "tensor": [[-2.02, -0.37, -0.52], [-0.37, -1.78, 0.24], [-0.5, 0.27, -2.0]]}, {"site": "S2", "mean": -1.93, "tensor": [[-1.99, -0.38, 0.49], [-0.35, -1.81, -0.36], [0.5, -0.38, -1.98]]}, {"site": "S3", "mean": -1.95, "tensor": [[-1.85, 0.39, 0.37], [0.39, -2.06, 0.59], [0.29, 0.45, -1.95]]}]}, "ground_state": {"method": "r²SCAN", "program": "dft", "energy_above_hull_meV_per_atom": 4, "magnetic_order": "none"}, "run_times": {"this_property": ["HSE06 single point (7 atoms, 36 k-points): 13 s on 16 vCPUs (AMD EPYC).", "HSE06 DFPT permittivity and Born charges with their ground state (7 atoms, 36 k-points, further k-points of its own for the field's response): 4.4 min on 16 vCPUs (AMD EPYC).", "Together these used 74 vCPU-minutes."]}}